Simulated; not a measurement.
{"formula": "Pd2Cu2Zn3", "space_group": "C2/m", "property": "plasma frequency and Fermi velocity", "method": {"name": "r²SCAN", "program": "The DFT code and BoltzTraP2 26.3.1", "known_error": "In our tests on 28 metals, its plasma frequencies missed the measured ones by 13% in the median and were mostly too high, most of all in the magnets Fe and FeSn, at 1.7 and 2.6 times the measured."}, "notes": ["BoltzTraP2 interpolated the bands from 4888 irreducible k-points. The sums over the Fermi surface are at 300 K, without spin–orbit coupling. The plasma frequency is Drude's, unscreened. All electrons are taken to have one mean free path λ, which isn't calculated. Correlations that make electrons heavier are left out."], "structure": {"cell": {"a": 7.722, "b": 3.953, "c": 6.294, "beta": 104.92}, "sites": [["Pd", "4i", 0.292, 0, 0.8525], ["Cu", "4i", 0.1377, 0, 0.4235], ["Zn", "2a", 0, 0, 0], ["Zn", "4i", 0.4215, 0, 0.2948]], "relaxed_in": "r²SCAN", "starting_structure": "a calculated one from the Alexandria database"}, "values": {"plasma_frequency_eV": 7.73, "rms_fermi_velocity_1e5_m_per_s": 10.8, "resistivity_times_mean_free_path_1e-16_ohm_m2": 9.03, "lowest_plasma_frequency_eV": 6.78, "highest_plasma_frequency_eV": 8.65, "resistivity_times_mean_free_path_along_best_axis_1e-16_ohm_m2": 7.43, "resistivity_times_mean_free_path_along_worst_axis_1e-16_ohm_m2": 11.3}, "ground_state": {"method": "r²SCAN", "program": "dft", "energy_above_hull_meV_per_atom": 42, "magnetic_order": "none"}, "notes_on_the_results": {"notes": ["The plasma frequency is 8.65 eV at 10° from the normal to the bc plane, 7.64 along b and 6.78 at 10° from c, with a root mean square of 7.73. On their own k-mesh, these sums have 0.26 states per eV and atom at the Fermi level.", "The resistivity times λ is 7.43 × 10⁻¹⁶ Ω m² at 13° from the normal to the bc plane, 9.18 along b and 11.3 at 13° from c, with a harmonic mean of 9.03."]}, "run_times": {"this_property": ["r²SCAN single point with band energies, 11 runs (7 atoms, 480 k-points): from 9 s (bands at 224 k-points) to 20 s (bands at 1,222 k-points) on 16 vCPUs (AMD EPYC), summing to 2.6 min.", "BoltzTraP2, band interpolation and Boltzmann transport, 3 runs (7 atoms, 4 bands): from 11 s (224 irreducible k-points) to 18 s (1,691 irreducible k-points) on 4 vCPUs (AMD EPYC), summing to 40 s.", "BoltzTraP2, band interpolation and Boltzmann transport (7 atoms, 4 bands, 4,888 irreducible k-points): 75 s on 32 vCPUs (AMD EPYC).", "Together these used 85 vCPU-minutes."]}}